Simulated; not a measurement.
{"formula": "SrMn2CrF8", "space_group": "Cmmm", "property": "refractive index and optical absorption", "method": {"name": "r²SCAN+U by independent particles, moved to HSE06's gap, without excitons, local fields, phonons or spin–orbit coupling", "program": "dft", "known_error": "We have no test on magnets, and in our tests on 54 other crystals with direct gaps over 1.2 eV, it missed the refractive index measured below the gap by 3% on average."}, "notes": ["In a magnet one shift for all transitions is crude, and those within an ion's own shell, which colour many such crystals, are missing.", "The onsets share the error of HSE06's gap. In our tests on 44 magnetic insulators of 3d metals, HSE06 missed the measured gap, mostly an edge of absorption, by 0.7 eV on average, and was usually too wide.", "The remaining notes are on the crystal's structure and ground state.", "In our tests on five chlorides and bromides, the gap in r²SCAN with a U was up to 1.5 eV too narrow. We have tested no fluoride, whose gap may be several eV too narrow.", "r²SCAN+U can choose the wrong magnetic order, or give one to a crystal that really has none."], "values": {"refractive_index_at_long_wavelengths": 1.48, "electronic_permittivity": 2.18, "refractive_index_at_589_nm": 1.49, "refractive_index_at_589_nm_by_polarisation": {"along a": 1.48, "along b": 1.48, "along c": 1.51}, "birefringence_at_long_wavelengths": 0.029, "birefringence_at_589_nm": 0.03, "abbe_number": 65, "onset_of_direct_absorption_at_1_per_μm_eV": 4.93, "onset_above_band_gap_eV": 1.75, "onset_of_direct_absorption_at_10_per_μm_eV": 7.67, "direct_absorption_at_589_nm_per_μm": 0, "efficiency_of_an_ideal_solar_cell_0.5_μm_thick_by_direct_absorption_percent": 0.1}, "structure": {"cell": {"a": 7.025, "b": 7.389, "c": 6.79}, "sites": [["Sr", "2a", 0, 0, 0], ["Mn", "4l", 0, 0.5, 0.2631], ["Cr", "2d", 0, 0, 0.5], ["F", "4i", 0, 0.327, 0], ["F", "4j", 0, 0.3159, 0.5], ["F", "8o", 0.1983, 0, 0.2843]], "relaxed_in": "r²SCAN+U (U = 1.7 eV on Mn and 1 eV on Cr)", "starting_structure": "a calculated one from the Alexandria database"}, "ground_state": {"method": "r²SCAN+U", "program": "dft", "energy_above_hull_meV_per_atom": 78, "magnetic_order": "antiferromagnetic"}, "notes_on_the_results": {"notes": ["Every transition is moved up by 1.40 eV, which makes the least direct gap 3.38 eV, as in HSE06. The band gap in HSE06 is 3.18 eV, and without phonons nothing is absorbed between the two.", "The transition across r²SCAN+U's least direct gap is forbidden or nearly so: its Kane energy 2|p|²/m is under 0.01 eV. No transition at that point up to 3.0 eV higher has a mean Kane energy of 1 eV.", "Direct absorption that is under 1 per μm, but can still matter in a thick piece, begins at the least direct gap of 3.38 eV.", "Some polarisation reaches 1 per μm at 4.86 eV, and at 5.12 eV all of them do, a spread of 0.26 eV. By axis, it is first reached at 5.05 eV along a, 4.86 eV along b and 5.12 eV along c. In between, the strongest absorption falls back to 1.9 per μm, at 5.07 eV.", "Up to 10 eV, the mean ε₂, smoothed by 0.1 eV, has peaks of 0.31 at 6.3 eV and 0.54 at 8.0 eV.", "Sunlight (AM1.5G) offers 1.1 mA/cm² above the band gap of 3.18 eV, of which a film 500 nm thick on a mirror, with no reflection at its front, absorbs 0.0 by direct transitions. With only the radiative loss of a perfect absorber with that gap, a film's efficiency would be 0.1%."]}, "run_times": {"this_property": ["HSE06 single point with band energies (24 atoms, 18 k-points, bands at 5 k-points, spin-polarised): 49 s on 16 vCPUs (AMD EPYC).", "r²SCAN+U single point with independent-particle optics, 2 runs (24 atoms, 128 k-points, spin-polarised): 47 s (1 k-point for the optics, 75 empty bands) and 15 min (115 empty bands, k·p interpolation between the k-points) on 16 vCPUs (AMD EPYC).", "Together these used 4.3 vCPU-hours."]}}